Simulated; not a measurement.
{"material": "amorphous SiO₂/largely crystalline HfO₂ with an oxide layer of 50% Ag and 50% Mg", "family": "dipole layers between amorphous silica and largely crystalline hafnia", "design": {"dopant": "Mg", "codopant": "Ag", "share": 50}, "added_cations_1e14_per_cm2": {"Ag": 3.63, "Mg": 3.63}, "method": "Learned potentials made this structure. NEP89 quenched the two films, and PET-MAD relaxed them, and then, with every mass set to 25 u, melted the middle of the stack at 5000 K, held it at 3200 K for 4.5 ps, cooled it to 1400 K in 9 ps and then to 100 K, and relaxed it. r²SCAN at 500 eV (PAW, Γ point, dipole correction) then relaxed it for up to 12 steps, towards 0.12 eV/Å. Atoms tagged 0 stayed where the potentials put them, and those tagged 2 moved as one body. The undoped stacks' and crystalline oxides' values were calculated beforehand in the DFT code, with the same PAW files. A threshold shift is the vacuum step of a blank, which is the same stack with a layer of HfO₂, less this stack's.", "check_against_measurements": "This method missed its check: for six elements, differences between mean shifts were 0.32 V off, where 0.25 was allowed and predicting no change gives 0.44. That supports a large change's direction, and not its size. The other quantities are unchecked. No measured shift was compared for Ag.", "limits": "There is no silicon channel, gate metal or fixed charge, and the layer was put at the interface by hand. The potentials have no explicit long-range electrostatics. PET-MAD's energies favour large dipoles more than r²SCAN's do, so it probably exaggerates differences between layers. The slab's free faces can set its gap. The melt's height is fixed by an assumed volume for each oxide, which the added thickness mostly repeats.", "note": "This is one small glass. Its step scatters from glass to glass by 0.6 to 1.2 V, depending on the layer, so only the mean of many is a prediction. A state's shares are as the DFT code divides it among the atoms, and another division would give other shares.", "zero_of_the_shifts": "The blank only adds HfO₂ to HfO₂, which should shift nothing, yet its vacuum step lies 0.26 ± 0.05 V from that of the stack with no layer, for an unknown cause. So the zero of these shifts is unsure by about that much, and those from the blank were mostly more negative than the measured ones.", "threshold_shift_of_all_cells_V": {"mean": -0.776, "standard_error": 0.081, "cells": 123, "mean_from_the_stack_with_no_layer": -0.506}, "r2SCAN": {"vacuum_step_hafnia_less_silica_eV": -0.06, "slab_gap_eV": 2.116, "highest_filled_state_shares": {"O": 0.32, "Si": 0.01, "Hf": 0.01, "Ag": 0.66, "Mg": 0.01}, "lowest_empty_state_shares": {"O": 0.44, "Si": 0.06, "Hf": 0.0, "Ag": 0.5, "Mg": 0.0}, "threshold_shift_V": -1.335, "largest_force_left_eV_per_angstrom": 1.026, "dopants": {"Ag": {"effective_coordination_number": 3.06, "oxygen_bond_angstrom": 2.277, "share_of_its_oxygens_on_Si": 0.92, "share_of_its_oxygens_on_Hf": 0.15}, "Mg": {"effective_coordination_number": 3.74, "oxygen_bond_angstrom": 1.988, "share_of_its_oxygens_on_Si": 0.44, "share_of_its_oxygens_on_Hf": 0.56}}, "Si_O_Si_bridges": 41, "oxygens_on_one_Si": 14, "O_O_bonds": 0}, "structure_from_the_learned_potentials": {"cell_angstrom": [10.5, 10.5, 28.0], "elements": "O O Si O Si O O O O O Si Si O O O O O O O Si O O Si O O O O O Si O O O O Si O Si O Si O O Si O O O Si O O O Si O Si Si Si Si Si O O O O O O O O O Si Si Si Si O Si O Si O O O Hf O O O O O O O Hf Hf O O O O O Hf Hf O O O O O O Hf Hf O O Hf O Hf O O Hf Hf O Hf Hf O O Hf O Hf O O Hf O O O O O O Hf O Hf O O Hf O O O Hf O Hf Hf O O Hf Hf O Ag O O Mg Ag Ag Mg O Mg Ag O O Mg O", "tags": "11101100100001111100010011001010101110101001101101000000001100000111111121221212111222211121221111211111122112211222122221212222112211121122211211111111111111", "positions_angstrom": [[8.964, 5.166, 14.582], [10.326, 4.215, 9.56], [2.142, 0.574, 9.507], [2.556, 7.418, 8.718], [10.368, 1.637, 11.283], [4.238, 1.417, 15.18], [2.048, 0.667, 7.891], [3.734, 3.728, 5.957], [1.689, 9.566, 9.866], [0.396, 8.59, 7.673], [4.088, 7.032, 8.368], [5.14, 9.681, 6.839], [4.251, 5.845, 7.28], [10.496, 0.388, 12.259], [4.953, 7.713, 12.243], [6.513, 4.193, 12.587], [0.241, 7.464, 10.086], [0.924, 5.529, 11.728], [7.866, 5.01, 7.568], [4.957, 4.532, 6.642], [5.914, 10.472, 8.04], [8.14, 0.044, 9.384], [1.022, 4.642, 8.531], [4.654, 8.32, 7.578], [6.16, 1.58, 10.338], [6.29, 8.789, 10.119], [7.579, 8.41, 7.869], [7.849, 2.363, 8.308], [10.372, 4.422, 11.213], [9.134, 9.117, 5.797], [0.356, 3.04, 11.94], [1.551, 3.405, 7.619], [7.114, 4.16, 9.945], [1.189, 8.236, 9.021], [9.792, 7.519, 12.645], [0.568, 7.147, 11.709], [1.876, 7.899, 12.161], [7.139, 3.821, 8.388], [0.202, 3.117, 15.554], [9.204, 5.132, 5.425], [9.537, 4.24, 15.766], [6.347, 9.361, 5.763], [3.873, 10.435, 6.165], [2.287, 5.015, 9.371], [5.38, 7.992, 13.815], [7.524, 7.031, 5.682], [6.987, 6.436, 11.165], [0.856, 1.468, 9.979], [2.306, 0.413, 6.307], [3.547, 0.917, 10.184], [7.704, 5.474, 6.02], [7.001, 9.549, 8.863], [0.225, 5.644, 5.813], [2.143, 3.384, 6.077], [7.676, 8.526, 6.244], [5.615, 3.677, 7.859], [6.231, 4.824, 5.613], [2.024, 1.841, 5.574], [4.746, 6.646, 9.834], [8.842, 1.976, 10.808], [0.423, 7.21, 5.357], [0.58, 5.734, 7.407], [1.295, 9.807, 5.642], [1.266, 4.502, 5.248], [0.193, 8.676, 6.082], [5.798, 7.449, 10.886], [7.327, 4.851, 11.432], [7.662, 1.551, 9.799], [8.927, 4.861, 11.671], [4.18, 0.499, 13.874], [4.168, 3.302, 11.081], [4.674, 1.824, 11.061], [9.348, 7.059, 20.917], [5.949, 0.207, 17.055], [7.598, 9.812, 22.69], [5.851, 8.523, 22.311], [2.406, 5.523, 16.917], [2.352, 4.539, 20.727], [7.633, 0.551, 19.075], [4.102, 2.129, 22.749], [0.44, 3.157, 18.601], [4.096, 3.044, 18.909], [4.0, 0.207, 18.94], [9.354, 3.28, 22.315], [0.6, 0.695, 21.216], [5.856, 4.531, 20.73], [0.604, 2.129, 22.744], [7.566, 3.131, 18.928], [0.329, 8.51, 18.337], [7.699, 5.718, 19.034], [9.349, 8.524, 22.309], [9.29, 9.805, 18.66], [4.095, 9.813, 22.685], [7.599, 7.371, 22.737], [4.07, 5.63, 18.97], [9.868, 5.36, 16.966], [2.485, 2.81, 17.084], [9.42, 0.68, 17.135], [7.6, 5.94, 21.211], [4.146, 1.541, 17.235], [5.885, 5.544, 17.067], [7.789, 8.511, 18.861], [7.454, 1.644, 17.263], [0.638, 0.481, 19.086], [2.218, 9.646, 18.576], [4.097, 7.373, 22.737], [4.1, 4.568, 22.683], [0.723, 1.747, 17.208], [8.961, 7.168, 14.436], [0.596, 9.814, 22.681], [4.098, 5.942, 21.211], [7.176, 7.129, 17.622], [7.558, 1.022, 15.2], [7.604, 2.127, 22.752], [4.1, 0.695, 21.223], [0.602, 4.57, 22.678], [2.41, 4.263, 18.573], [5.854, 9.782, 20.732], [2.351, 7.061, 20.913], [5.854, 3.277, 22.317], [2.353, 1.809, 20.929], [5.763, 2.79, 17.075], [5.85, 7.055, 20.92], [8.052, 8.093, 16.134], [2.347, 9.785, 20.727], [9.352, 4.534, 20.727], [2.353, 3.281, 22.313], [5.853, 1.806, 20.936], [4.156, 6.681, 16.904], [2.185, 0.324, 16.979], [9.351, 1.81, 20.931], [7.602, 0.692, 21.224], [0.688, 5.723, 19.071], [4.607, 7.154, 14.963], [5.417, 8.041, 17.743], [2.349, 8.525, 22.306], [2.684, 8.0, 17.51], [5.777, 4.165, 18.611], [0.599, 5.944, 21.205], [7.604, 4.568, 22.685], [9.344, 9.784, 20.73], [9.221, 4.283, 18.668], [0.86, 6.879, 17.24], [0.6, 7.374, 22.733], [9.157, 0.738, 13.913], [0.123, 7.433, 15.479], [6.996, 7.984, 13.909], [5.942, 9.702, 18.761], [10.105, 2.015, 7.92], [1.524, 1.973, 14.278], [1.52, 9.684, 12.457], [5.06, 9.605, 14.19], [6.748, 9.729, 15.455], [6.955, 2.639, 13.906], [2.633, 0.244, 13.508], [4.87, 1.133, 12.524], [3.494, 4.976, 10.746], [8.506, 3.412, 16.708]]}, "structure_after_r2SCAN": {"cell_angstrom": [10.5, 10.5, 28.0], "elements": "O O Si O Si O O O O O Si Si O O O O O O O Si O O Si O O O O O Si O O O O Si O Si O Si O O Si O O O Si O O O Si O Si Si Si Si Si O O O O O O O O O Si Si Si Si O Si O Si O O O Hf O O O O O O O Hf Hf O O O O O Hf Hf O O O O O O Hf Hf O O Hf O Hf O O Hf Hf O Hf Hf O O Hf O Hf O O Hf O O O O O O Hf O Hf O O Hf O O O Hf O Hf Hf O O Hf Hf O Ag O O Mg Ag Ag Mg O Mg Ag O O Mg O", "tags": "11101100100001111100010011001010101110101001101101000000001100000111111121221212111222211121221111211111122112211222122221212222112211121122211211111111111111", "positions_angstrom": [[9.166, 5.622, 14.299], [10.299, 4.253, 9.558], [2.219, 0.51, 9.508], [2.556, 7.418, 8.718], [10.515, 1.63, 11.342], [4.42, 1.649, 14.988], [2.048, 0.667, 7.891], [3.734, 3.728, 5.957], [1.69, 9.545, 9.81], [0.396, 8.59, 7.673], [4.088, 7.032, 8.368], [5.14, 9.681, 6.839], [4.251, 5.845, 7.28], [10.67, 0.464, 12.427], [5.014, 7.805, 12.167], [6.173, 4.65, 12.441], [0.245, 7.457, 10.052], [0.716, 5.65, 11.791], [7.866, 5.01, 7.568], [4.957, 4.532, 6.642], [5.914, 10.472, 8.04], [8.198, 0.015, 9.31], [1.022, 4.642, 8.531], [4.654, 8.32, 7.578], [6.287, 1.52, 10.369], [6.245, 8.884, 10.109], [7.579, 8.41, 7.869], [7.849, 2.363, 8.308], [10.305, 4.464, 11.219], [9.134, 9.117, 5.797], [0.395, 3.106, 11.926], [1.551, 3.405, 7.619], [7.07, 4.176, 9.931], [1.189, 8.236, 9.021], [9.835, 7.932, 12.49], [0.596, 7.283, 11.661], [1.894, 7.971, 12.227], [7.139, 3.821, 8.388], [0.452, 3.626, 15.284], [9.204, 5.132, 5.425], [9.799, 4.756, 15.489], [6.347, 9.361, 5.763], [3.873, 10.435, 6.165], [2.264, 5.013, 9.424], [5.521, 8.159, 13.686], [7.524, 7.031, 5.682], [7.148, 6.583, 10.92], [1.032, 1.481, 10.066], [2.306, 0.413, 6.307], [3.709, 0.774, 10.006], [7.704, 5.474, 6.02], [7.001, 9.549, 8.863], [0.225, 5.644, 5.813], [2.143, 3.384, 6.077], [7.676, 8.526, 6.244], [5.615, 3.677, 7.859], [6.231, 4.824, 5.613], [2.024, 1.841, 5.574], [4.79, 6.647, 9.809], [8.991, 1.883, 10.764], [0.423, 7.21, 5.357], [0.58, 5.734, 7.407], [1.295, 9.807, 5.642], [1.266, 4.502, 5.248], [0.193, 8.676, 6.082], [5.844, 7.503, 10.828], [7.261, 4.994, 11.346], [7.767, 1.514, 9.782], [8.808, 4.697, 11.707], [4.22, 0.572, 13.815], [4.209, 3.201, 10.828], [4.726, 1.736, 10.91], [9.559, 7.695, 20.67], [6.146, 0.836, 16.926], [7.809, 10.448, 22.444], [6.062, 9.159, 22.064], [2.564, 6.112, 16.702], [2.564, 5.175, 20.48], [7.868, 1.202, 18.847], [4.313, 2.765, 22.503], [0.651, 3.796, 18.356], [4.291, 3.66, 18.684], [4.174, 0.812, 18.697], [9.566, 3.916, 22.068], [0.811, 1.331, 20.97], [6.067, 5.167, 20.484], [0.815, 2.765, 22.497], [7.78, 3.79, 18.675], [0.504, 9.133, 18.031], [7.971, 6.392, 18.784], [9.56, 9.16, 22.063], [9.496, 10.44, 18.424], [4.306, 10.449, 22.438], [7.81, 8.008, 22.491], [4.26, 6.244, 18.74], [10.112, 5.98, 16.606], [2.697, 3.394, 16.85], [9.618, 1.286, 16.876], [7.811, 6.576, 20.964], [4.344, 2.103, 17.012], [6.114, 6.152, 16.892], [7.976, 9.163, 18.586], [7.662, 2.275, 17.058], [0.833, 1.101, 18.846], [2.395, 10.25, 18.343], [4.308, 8.01, 22.49], [4.311, 5.205, 22.436], [0.924, 2.354, 16.981], [9.035, 7.597, 14.251], [0.807, 10.451, 22.435], [4.31, 6.578, 20.964], [7.358, 7.762, 17.382], [7.657, 1.593, 15.026], [7.815, 2.763, 22.505], [4.312, 1.331, 20.976], [0.813, 5.206, 22.432], [2.584, 4.847, 18.337], [6.065, 10.418, 20.486], [2.562, 7.698, 20.666], [6.066, 3.914, 22.071], [2.564, 2.446, 20.682], [5.946, 3.389, 16.822], [6.061, 7.692, 20.674], [8.169, 8.716, 15.838], [2.559, 10.421, 20.48], [9.563, 5.17, 20.481], [2.564, 3.917, 22.066], [6.064, 2.442, 20.689], [4.326, 7.227, 16.775], [2.351, 0.91, 16.754], [9.562, 2.446, 20.684], [7.813, 1.328, 20.977], [0.845, 6.371, 18.79], [4.663, 7.422, 14.819], [5.604, 8.671, 17.473], [2.56, 9.162, 22.06], [2.86, 8.602, 17.266], [5.972, 4.751, 18.386], [0.81, 6.58, 20.958], [7.816, 5.204, 22.439], [9.555, 10.421, 20.484], [9.449, 4.962, 18.406], [1.06, 7.519, 16.937], [0.812, 8.01, 22.486], [9.275, 1.117, 13.885], [0.379, 8.193, 15.098], [7.108, 7.942, 13.653], [6.152, 10.294, 18.555], [10.177, 1.896, 8.02], [1.659, 2.126, 14.087], [1.254, 9.343, 13.382], [5.308, 9.797, 14.081], [6.803, 10.341, 15.364], [6.758, 3.106, 13.769], [2.694, 0.165, 13.703], [4.773, 1.135, 12.403], [3.674, 4.937, 10.639], [8.774, 3.996, 16.486]]}, "run_times": ["melt and quench of 2 cells with the learned potential PET-MAD, 64 runs (158 atoms): 2,712 to 5,168 s each on 4 vCPUs (AMD EPYC, Intel Xeon).", "r²SCAN relaxation, 124 runs (158 atoms): 103 to 993 s each on 16 vCPUs (AMD EPYC, Intel Xeon).", "HSE06 single point, 3 runs (158 atoms): 887 to 1,082 s each on 16 vCPUs (Intel Xeon)."]}